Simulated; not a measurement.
{"formula": "Rb2U3IrO12", "space_group": "R-3m", "property": "effective masses", "method": {"name": "r²SCAN without spin–orbit coupling or phonons, as the bare bands' conductivity masses, averaged over each edge's carriers at 300 K", "program": "The DFT code and BoltzTraP2 26.3.1"}, "notes": ["A carrier's mass is the harmonic mean over directions.", "The distance to the next band is the least at one k-point, among the states within 0.1 eV of the edge.", "The masses are averaged over magnetic domains.", "The moments are held in their order, which a real crystal may have lost at 300 K. Another order, even of nearly the same energy, can halve or double a heavy mass.", "In reality an actinide's 5f bands are much changed by spin–orbit coupling and by correlation, which are left out, so the figures for any edge that is made of them are only a rough guide.", "The remaining notes are on the crystal's structure and ground state.", "The magnetic orders were compared without spin–orbit coupling, which is strong on Ir, and can change which is lowest.", "r²SCAN can choose the wrong magnetic order, or give one to a crystal that really has none."], "caution": "Some of these results are doubtful; see the notes after them.", "values": {"electron_mass_mₑ": 7.8, "electron_masses_by_direction_mₑ": {"in the ab plane": 13, "along c": 4.4}, "electron_density_of_states_mass_mₑ": 7.1, "effective_density_of_conduction_states_at_300_K_per_cm3": 4.8e+20, "distance_to_the_next_conduction_band_of_its_spin_eV": 0.53, "hole_mass_mₑ": 2.2, "hole_masses_by_direction_mₑ": {"in the ab plane": 2.1, "along c": 2.5}, "hole_density_of_states_mass_mₑ": 2.4, "effective_density_of_valence_states_at_300_K_per_cm3": 9.2e+19, "distance_to_the_next_valence_band_of_its_spin_eV": 0.04}, "structure": {"cell": {"a": 7.869, "c": 17.985}, "sites": [["Rb", "6c", 0, 0, 0.3675], ["U", "9d", 0.5, 0, 0.5], ["Ir", "3a", 0, 0, 0], ["O", "18h", 0.1199, 0.8801, 0.9393], ["O", "18h", 0.1272, 0.8728, 0.1949]], "relaxed_in": "r²SCAN", "starting_structure": "a calculated one from the Alexandria database"}, "ground_state": {"method": "r²SCAN", "program": "dft", "energy_above_hull_meV_per_atom": 69, "magnetic_order": "antiferromagnetic"}, "notes_on_the_results": {"notes": ["The gap of these bands, 0.20 eV, is well under HSE06's, 1.37, but HSE06 can overstate the gaps of such compounds, so either may be the nearer.", "The real crystal may be a metal, without these band edges.", "The magnetic cell is twice as large as the crystal's primitive cell. That folds the bands, so the next band can be the same one, brought from another wavevector.", "The remaining notes are on the crystal's structure and ground state.", "A distortion to a lower symmetry strains the crystal by up to 0.3% and shifts atoms by up to 0.07 Å, which is averaged out in the structure that is given.", "The ground state's band edges weren't searched for again with spin–orbit coupling, so its gap with that may be too wide.", "Without a U, the gap in r²SCAN of a compound with moments on an open d shell can be several times too narrow."], "on_the_method": {"known_error": "We have no test on magnets or on bands as narrow as its electrons', whose masses depend strongly on the functional, and whose real carriers often hop as small polarons."}}, "run_times": {"this_property": ["r²SCAN single point with band energies, 5 runs (36 atoms, 75 k-points, spin-polarised): from 2.6 min (bands at 56 k-points) to 5.6 min (bands at 320 k-points) on 16 vCPUs (Intel Xeon), summing to 23 min.", "BoltzTraP2, band interpolation and Boltzmann transport (36 atoms, 10 bands, 543 irreducible k-points): 8 s on 4 vCPUs (AMD EPYC).", "Together these used 6.1 vCPU-hours."]}}